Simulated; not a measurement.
{"material": "amorphous Nb₅₄Ta₃₇Hf₉ oxide", "nominal_atomic_percent": {"Hf": 2.6, "Nb": 15.63, "O": 71.06, "Ta": 10.71}, "how_its_cells_were_made": "The learned potential PET-MAD-S 1.6 cooled 6 melts of about 99 atoms (starting temperature 4100 to 4400 K) at 90 to 97 K/ps, with its pressure corrected to DFT's, to 45% of their starting temperature, and then to 300 K in a few ps. VASP, in r²SCAN+rVV10 without spin, then relaxed each glass's atoms and volume at 0 K. Springs kept the hot anions from pairing. So fast a quench leaves more disorder than a real glass has, and the composition may really crystallise or unmix.", "cell": "Number 6 of 6. One cell's values scatter about the glass's.", "atoms_in_the_cell": {"Hf": 3, "Nb": 16, "O": 71, "Ta": 10}, "structure": {"method": "A learned potential's quench, last relaxed in r²SCAN+rVV10 by our DFT code.", "cubic_cell_side_angstrom": 11.303, "positions_angstrom": {"Hf": [[7.57, 1.39, 4.43], [3.9, 4.91, 1.67], [2.68, 9.5, 9.03]], "Nb": [[5.2, 10.94, 2.66], [5.56, 6.86, 10.13], [3.61, 9.34, 5.39], [3.99, 6.85, 7.43], [1.4, 2.44, 0.7], [7.01, 7.9, 5.79], [9.22, 2.63, 1.28], [8.15, 4.4, 5.47], [6.11, 9.73, 10.48], [9.61, 2.04, 6.89], [2.48, 5.44, 10.07], [8.16, 9.03, 3.16], [5.89, 0.11, 7.63], [9.39, 9.8, 6.61], [1.94, 0.84, 6.37], [0.71, 10.14, 0.74]], "O": [[8.76, 1.33, 11.23], [7.91, 3.91, 1.07], [9.17, 2.55, 5.05], [4.66, 10.62, 6.38], [5.46, 6.13, 8.29], [2.31, 11.27, 8.03], [4.11, 5.88, 11.18], [8.63, 1.61, 2.67], [9.92, 5.09, 5.01], [9.29, 9.71, 1.85], [6.56, 8.26, 9.31], [4.69, 10.18, 9.25], [8.17, 5.54, 3.37], [11.03, 9.39, 5.42], [11.28, 5.79, 7.79], [8.13, 9.65, 10.86], [6.89, 3.35, 4.6], [0.94, 9.58, 2.68], [9.74, 7.89, 7.25], [0.16, 1.07, 6.29], [0.63, 6.34, 3.7], [5.54, 1.29, 3.64], [7.66, 7.81, 1.65], [2.22, 7.89, 4.73], [11.2, 8.32, 0.69], [2.63, 5.55, 7.97], [5.72, 5.6, 2.14], [5.17, 8.07, 6.21], [9.53, 7.48, 10.02], [10.63, 10.63, 10.77], [0.84, 0.62, 1.21], [7.05, 11.19, 9.23], [4.13, 3.9, 9.54], [5.19, 8.33, 0.06], [8.37, 3.6, 7.13], [3.56, 0.44, 2.38], [9.18, 1.32, 8.55], [2.17, 9.86, 10.98], [7.38, 9.55, 6.92], [8.61, 8.84, 5.0], [10.3, 3.94, 2.45], [4.75, 1.44, 8.34], [3.46, 4.18, 3.74], [6.64, 7.91, 3.98], [9.51, 6.27, 1.24], [9.04, 0.22, 5.86], [9.71, 10.23, 8.37], [2.57, 1.68, 10.66], [6.77, 1.11, 6.41], [3.54, 7.48, 9.33], [1.01, 6.45, 10.12], [3.0, 1.68, 5.0], [1.89, 2.55, 2.49], [2.21, 10.51, 5.28], [7.42, 6.12, 6.11], [2.98, 6.38, 2.62], [4.5, 9.5, 3.69], [10.01, 7.75, 3.35], [2.22, 4.32, 0.46], [1.58, 3.81, 9.31], [2.35, 2.6, 7.32], [3.79, 6.03, 5.7], [3.0, 8.56, 7.16], [0.82, 8.73, 8.7], [10.96, 3.18, 7.46], [6.99, 6.04, 10.98], [1.45, 4.64, 5.55], [10.96, 2.79, 0.25], [7.16, 10.66, 3.51], [5.85, 10.72, 0.92], [4.5, 2.99, 1.73]], "Ta": [[0.43, 8.42, 4.01], [1.11, 4.34, 7.37], [3.67, 2.24, 3.26], [9.01, 11.23, 9.95], [3.26, 2.43, 9.06], [2.51, 5.79, 4.35], [10.84, 7.41, 8.66], [10.15, 5.62, 3.21], [7.43, 5.73, 1.58], [9.39, 8.1, 0.51]]}}, "density": {"method": "The volume that VASP's r²SCAN+rVV10 gave after the learned potential's quench.", "known_error": "It was 4% from the measured density (root mean square) in 45 oxide glasses and dense films.", "g_per_cm3": 5.71}, "thermal_conductivity": {"method": "Calculated by the harmonic theory of Allen and Feldman, in r²SCAN+rVV10 without spin, by our plane-wave PAW DFT code. That relaxed the cell's atoms again at its volume, to 0.003 eV/Å, and found its force constants by perturbation theory, at 500 eV and Γ. They were interpolated to 4×4×4 wavevectors, with the long-ranged forces of the Born charges. A mode's diffusivity sums its couplings to the others by the heat flux, and we gave that sum's delta function a Gaussian's standard deviation of 1.1 meV, which is four spacings of the lower half of the modes. The modes have Bose–Einstein statistics, and the structure is frozen at every temperature. Anharmonicity, the long free paths of sound waves, any electrons' heat and a film's interfaces are left out.", "known_error": "It usually reads low, and it failed its check on films. For about 55 bulk oxide glasses at room temperature, it gave a median 0.8 of the measured value, and 0.65 to 1.1 for eight in ten. About a quarter of those were measured as diffusivities, which we multiplied by our own heat capacities. For 19 oxide and nitride films the median was 0.8 too, but that range was 0.5 to 1.6, and it predicted the changes between one laboratory's films no better than assuming none. In–Zn and In–Ga–Zn oxides read 0.45 to 0.75, and no oxide of Hf or Zr could be checked. Other temperatures are nearly unchecked, and the cold values can be much lower still, as Si₃N₄'s was at 100 K.", "cautions": ["Some of these results are doubtful; see the notes after them."], "at_300_k_w_per_m_k": 0.703, "along_x_y_and_z_at_300_k_w_per_m_k": [0.636, 0.718, 0.754], "by_temperature_w_per_m_k": {"100 K": 0.365, "150 K": 0.492, "200 K": 0.585, "250 K": 0.653, "300 K": 0.703, "400 K": 0.768, "500 K": 0.807, "600 K": 0.83}, "notes_on_the_results": {"cautions": ["In this cell, some interpolated modes away from Γ are imaginary, and are left out."]}}, "dielectric_response": {"method": "Perturbation theory in r²SCAN+rVV10 by our DFT code, on a shifted 2×2×2 mesh, with the ions' part from the harmonic modes at Γ. One soft mode can dominate that part in a cell.", "known_error": "These weren't themselves checked against measurements. In 356 oxide cells both constants were a median 2% above those of a method in VASP, whose static constant erred by about 25% against measured oxides. That one was 1.6 to 1.8 times too high for five of nine films with much La or Zr, and only 0.4 to 0.6 of the four highest measured constants, those of Nb₂O₅, SrTa₂O₆, LaLuO₃ and a bismuth borate.", "electronic_dielectric_constant": 4.37, "static_dielectric_constant": 25.8, "mean_born_charges_e": {"Hf": 5.64, "Nb": 6.14, "O": -2.51, "Ta": 6.33}}, "run_times": ["r²SCAN+rVV10 relaxation, perturbation theory with a field and Allen–Feldman sums in our DFT code (100 atoms): 682 s on 16 vCPUs (AMD EPYC)."]}